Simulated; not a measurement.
{"formula": "SnS", "space_group": "Pnma", "property": "relaxed structure and ground state", "method": {"name": "vdW-DF2", "program": "VASP 6.6.1", "in_general": "The crystal is relaxed with density functional theory in VASP, a plane-wave PAW code, using vdW-DF2, a nonlocal van der Waals functional, with spin. DFT starts from a learned potential's guess (PET-MAD or PET-OMat) where that lies near the starting structure, and from the starting structure too where the guess goes far. A few collinear magnetic orders are tried wherever a moment survives, and the relaxation keeps the starting symmetry unless such an order lowers it. All this is at 0 K, for perfectly ordered crystals, without zero-point energy, spin–orbit coupling or a Hubbard U. VASP gives the energies, forces and stresses, and our own optimiser moves the atoms and the cell, with the stress corrected for the finite cutoff."}, "structure": {"cell": {"a": 12.113, "b": 4.129, "c": 4.741}, "sites": [["Sn", "4c", 0.127, 0.25, 0.1629], ["S", "4c", 0.3465, 0.25, 0.0366]], "relaxed_in": "vdW-DF2", "starting_structure": "a measured one from the Crystallography Open Database", "before_relaxation": {"space_group": "Pnma", "cell": {"a": 11.2, "b": 3.987, "c": 4.334}, "sites": [["Sn", "4c", 0.1194, 0.25, 0.1198], ["S", "4c", 0.3508, 0.25, 0.0207]]}}, "values": {"volume_Å3_per_atom": 29.64, "density_g_per_cm3": 4.22, "formation_energy_eV_per_atom": -0.585, "band_gap_eV": 1.36, "least_direct_gap_eV": 1.52, "magnetic_order": "none"}, "measured": ["Measured at an unlisted temperature: a = 11.200 Å, b = 3.987 Å and c = 4.334 Å (Zeitschrift für Kristallographie 148, 295, 1978; COD 8104281). The relaxed volume is 22.5% larger. In the measured cell, the relaxed fractional coordinates put every atom within 0.21 Å of its measured place."], "notes_on_the_results": {"notes": ["Relaxed SnS: space group Pnma, 8 atoms in the primitive cell, 29.64 Å³ per atom, 4.22 g/cm³", "Neighbours: Sn has 3 S (1 at 2.72 and 2 at 2.74 Å) [SnS₃ trigonal pyramid]. S has 3 Sn (1 at 2.72 and 2 at 2.74 Å).", "The strongest bonds, judged by their lengths, form layers, and the shortest contact between those is Sn–S at 3.68 Å.", "Formation energy: −0.585 eV per atom, from grey Sn (space group Fd-3m) and orthorhombic S₈ (space group Fddd).", "Magnetism: no moments survive from a start with parallel spins.", "Band gap (vdW-DF2): 1.36 eV, indirect, from a point near k = (0, 0, 0.34) to a point near k = (0, 0.39, 0). The least direct gap is 1.52 eV, at a point near k = (0.01, 0, 0.35). Here k is in the reciprocal axes of the conventional cell."]}, "run_times": {"this_calculation": ["VASP, vdW-DF2 single point (8 atoms, 24 k-points, spin-polarised, light settings): 47 s on 16 vCPUs (Intel Xeon).", "The learned potential PET-OMat, finite-difference Hessian to precondition DFT's relaxation, 2 runs (8 atoms): 8 to 11 s each on 4 vCPUs (Intel Xeon).", "VASP, vdW-DF2 relaxation, 2 runs (8 atoms): 2.0 min (24 k-points, 6 steps) and 3.4 min (80 k-points, 4 steps) on 16 vCPUs (AMD EPYC).", "VASP, vdW-DF2 single point with band energies (8 atoms, 40 k-points, bands at 162 k-points): 3.2 min on 16 vCPUs (AMD EPYC).", "Together these used 2.5 vCPU-hours."]}}